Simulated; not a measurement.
{"formula": "Zr5Si3", "space_group": "P6_3/mcm", "property": "relaxed structure and ground state", "method": {"name": "optB86b-vdW", "program": "VASP 6.6.1", "in_general": "The crystal is relaxed with density functional theory in VASP, a plane-wave PAW code, using optB86b-vdW, a nonlocal van der Waals functional, with spin. DFT starts from a learned potential's guess (PET-MAD or PET-OMat) where that lies near the starting structure, and from the starting structure too where the guess goes far. A few collinear magnetic orders are tried wherever a moment survives, and the relaxation keeps the starting symmetry unless such an order lowers it. All this is at 0 K, for perfectly ordered crystals, without zero-point energy, spin–orbit coupling or a Hubbard U. VASP gives the energies, forces and stresses, and our own optimiser moves the atoms and the cell, with the stress corrected for the finite cutoff."}, "values": {"volume_Å3_per_atom": 19.08, "density_g_per_cm3": 5.88, "formation_energy_eV_per_atom": -0.84, "band_gap_eV": 0.0, "magnetic_order": "none"}, "structure": {"cell": {"a": 7.974, "c": 5.544}, "sites": [["Zr", "4d", "1/3", "2/3", 0], ["Zr", "6g", 0.2529, 0, 0.25], ["Si", "6g", 0.6105, 0, 0.25]], "relaxed_in": "optB86b-vdW", "starting_structure": "a measured one from the Crystallography Open Database", "before_relaxation": {"space_group": "P6_3/mcm", "cell": {"a": 7.886, "c": 5.558}, "sites": [["Zr", "4d", "1/3", "2/3", 0], ["Zr", "6g", 0.25, 0, 0.25], ["Si", "6g", 0.61, 0, 0.25]]}}, "measured": ["Measured at an unlisted temperature: a = 7.886 Å and c = 5.558 Å (Monatshefte für Chemie 84, 677, 1953; COD 1540890). The relaxed volume is 2.0% larger. In the measured cell, the relaxed fractional coordinates put every atom within 0.03 Å of its measured place."], "notes_on_the_results": {"notes": ["Relaxed Zr₅Si₃: space group P6_3/mcm, 16 atoms in the primitive cell, 19.08 Å³ per atom, 5.88 g/cm³", "Neighbours: Zr1 has 8 Zr (2 at 2.77 and 6 at 3.33 Å) and 6 Si at 2.83 Å. Zr2 has 5 Si (2 at 2.73, 1 at 2.85 and 2 at 2.98 Å) and 10 Zr (4 at 3.33, 4 at 3.43 and 2 at 3.49 Å). Si has 9 Zr at 2.73 to 2.98 Å. The shortest Si–Si distance is 3.28 Å.", "Formation energy: −0.840 eV per atom, from hcp Zr (space group P6_3/mmc) and Si (space group Fd-3m).", "Magnetism: no moments. No lower state came from starting with parallel spins.", "Band gap (optB86b-vdW): none, so it is a metal. The density of states at the Fermi level, averaged over about 0.1 eV, is 0.43 per eV per atom."]}, "run_times": {"this_calculation": ["VASP, optB86b-vdW single point, 4 runs (16 atoms): from 54 s (96 k-points, light settings) to 2.0 min (175 k-points) on 32 vCPUs, summing to 5.9 min.", "The learned potential PET-OMat, finite-difference Hessian to precondition DFT's relaxation, 2 runs (16 atoms): 10 to 12 s each on 4 vCPUs (Intel Xeon).", "VASP, optB86b-vdW relaxation, 2 runs (16 atoms): 4.3 min (96 k-points, 4 steps) and 4.7 min (175 k-points, 3 steps) on 32 vCPUs (AMD EPYC).", "VASP, optB86b-vdW single point with band energies (16 atoms, 175 k-points, bands at 68 k-points): 2.5 min on 32 vCPUs (AMD EPYC).", "Together these used 9.3 vCPU-hours."]}}